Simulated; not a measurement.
{"material": "amorphous Al₆₁Ta₃₀Zr₉ oxide", "family": "amorphous high-κ oxides", "design": {"base": "Al", "second": "Zr", "second_percent": 9, "third": "Ta", "third_percent": 30, "fourth": null, "fourth_percent": 0, "nitrogen": 0}, "nominal_atomic_percent": {"Al": 21.44, "O": 64.85, "Ta": 10.54, "Zr": 3.16}, "method": "The learned potential PET-MAD-S 1.6 cooled 6 melts of about 100 atoms (starting temperature 4000 to 4300 K) at 88 to 96 K/ps, with its pressure corrected to DFT's, to 45% of their starting temperature, and then to 300 K in a few ps. r²SCAN+rVV10 then relaxed each glass's atoms and volume at 0 K. Springs kept the hot anions from pairing. So fast a quench leaves more disorder than a real glass has, and the composition may really crystallise or unmix. VASP then calculated the cells in r²SCAN+rVV10 at one k-point, without spin. A cell counts as relaxed if no force is over 0.15 eV/Å. A learned potential proposes how the ions follow a strain or a field, and directions in which it slides are pinned. That can leave one cell's modulus a fifth too high. The moduli are Voigt's averages, an upper bound. Neighbours are counted within 1.32 times the cation's usual distance to its three nearest anions, and their means are over the cations. The mean bond length averages each kind of bond's median. The formation energy is from the elements' crystals and molecules, whose runs had their own cutoff and k-meshes, with no correction. The electrons' responses are plain r²SCAN's. The spectrum is of independent electrons on a finer mesh, with the empty bands raised by HSE06's shift. Tauc's line is fitted where α is 30,000 to 200,000 per cm, and no gap is given where it ends well below the cells' lowest transitions. The index is at 633 nm, from ε∞ in a finite field, with that spectrum's dispersion.", "check_against_measurements": {"summary": "Against measurements on dense films and bulk glasses of oxides and oxynitrides, this method's mean error, and its root-mean-square error in a change, were: density 1% low and 5% (45 cases); Young's modulus 18% low and 21% (29 cases); index 1% high and 3% (34 cases); dielectric constant κ 3% low and 37% (76 cases); Tauc gap 13% low and 23% (31 cases, and 1 with no value). Over amorphous materials of all sorts, they were 1% high and 2% for 50 bond lengths, and 1% high and 13% for 53 coordination numbers. No formation energy or thermal conductivity was compared.", "properties": {"density": {"bar": "met", "least_change_taken_as_resolved": "12%"}, "Young's modulus": {"bar": "missed, with an error in a change of 21% (23% among films), against a bar of 11% and 64% for predicting no change", "least_change_taken_as_resolved": "26%"}, "refractive index": {"bar": "missed, with an error in a change of 4.1% among films, against a bar of 3.5% and 19% for predicting no change", "least_change_taken_as_resolved": "7%"}, "dielectric constant κ": {"bar": "missed, with an error in a change of 37% (45% among films), against a bar of 15% and 90% for predicting no change", "least_change_taken_as_resolved": "57%"}, "Tauc gap": {"bar": "missed, with an error in a change of 23%, against a bar of 9% and 39% for predicting no change", "least_change_taken_as_resolved": "26%"}, "mean bond length": {"bar": "missed, with an error in a change of 2.7% among films, against a bar of 2% and 22% for predicting no change", "least_change_taken_as_resolved": "4%"}, "mean coordination number": {"bar": "missed, with an error in a change of 13% (15% among films), against a bar of 10% and 69% for predicting no change", "least_change_taken_as_resolved": "17%"}}}, "density_g_per_cm3": {"mean": 5.311, "standard_error": 0.116, "cells": 6}, "youngs_modulus_gpa": {"mean": 130.18, "standard_error": 12.288, "cells": 6}, "refractive_index": {"mean": 1.908, "standard_error": 0.018, "cells": 4}, "static_dielectric_constant": {"mean": 13.276, "standard_error": 0.431, "cells": 4}, "tauc_gap_ev": {"mean": 4.959, "standard_error": 0.1, "cells": 4}, "mean_coordination": {"mean": 5.171, "standard_error": 0.092, "cells": 6}, "mean_bond_length_angstrom": {"mean": 1.904, "standard_error": 0.007, "cells": 6}, "formation_energy_ev_per_atom": {"mean": -3.18, "standard_error": 0.009, "cells": 6}, "reuss_lower_bound_on_youngs_modulus_gpa": 121.057, "neighbours": {"Al": {"O": {"number": 4.729, "median_distance_angstrom": 1.818}}, "O": {"Al": {"number": 1.568, "median_distance_angstrom": 1.818}, "Ta": {"number": 0.933, "median_distance_angstrom": 1.977}, "Zr": {"number": 0.303, "median_distance_angstrom": 2.124}}, "Ta": {"O": {"number": 5.762, "median_distance_angstrom": 1.977}}, "Zr": {"O": {"number": 6.211, "median_distance_angstrom": 2.124}}}, "spectrum": {"note": "Near and below the gap it includes the defect states that so fast a quench leaves.", "photon_energy_ev": [4.0, 4.5, 5.0, 5.5, 6.0, 6.5, 7.0, 7.5, 8.0], "epsilon_2": [0.0, 0.0, 0.085, 0.374, 1.191, 2.235, 3.049, 3.427, 3.267]}, "notes_on_the_results": {"remarks": ["HSE06's highest filled and lowest empty levels at Γ, which may be a defect's, lie 4.71, 4.96, 4.33, 4.96 eV apart in the cells. It puts the six levels on each side of the gap 1.13 eV further apart, on average, than r²SCAN does.", "Tauc's line is fitted to the cells' mean r²SCAN spectrum of independent electrons, raised by that much, where α is 30,000 to 200,000 cm⁻¹. α first reaches 10,000 cm⁻¹ at 5.00 eV and 100,000 cm⁻¹ at 5.85 eV.", "The cells' own indices are 1.949, 1.926, 1.865, 1.891, and those cells' mean density is 5.429 g/cm³."]}, "run_times": ["melt and quench on the learned potential PET-MAD-S 1.6 (with VASP's single points, to correct its pressure), 6 runs (99 to 102 atoms): 6,418 to 7,974 s each on 4 vCPUs (AMD EPYC, Intel Xeon).", "r²SCAN+rVV10 relaxation in VASP, 6 runs (99 to 102 atoms): 288 to 785 s each on 16 vCPUs (AMD EPYC, Intel Xeon).", "r²SCAN response to a field in VASP, 4 runs (99 to 102 atoms): 819 to 1,382 s each on 16 vCPUs (AMD EPYC, Intel Xeon).", "r²SCAN+rVV10 force constants in VASP, 4 runs (99 to 102 atoms): 507 to 552 s each on 16 vCPUs (AMD EPYC).", "r²SCAN+rVV10 elastic constants in VASP, 6 runs (99 to 102 atoms): 771 to 1,147 s each on 16 vCPUs (AMD EPYC, Intel Xeon).", "HSE06 levels in VASP, 4 runs (99 to 102 atoms): 159 to 299 s each on 16 vCPUs (AMD EPYC, Intel Xeon).", "r²SCAN optical spectrum in VASP, 4 runs (99 to 102 atoms): 409 to 680 s each on 16 vCPUs (AMD EPYC, Intel Xeon)."]}